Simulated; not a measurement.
{"formula": "C2H14B2N2", "space_group": "P2_1/c", "property": "spin–orbit splittings at the band edges", "method": {"name": "r²SCAN with spin–orbit coupling", "program": "dft", "known_error": "In our tests on 11 semiconductors with no atom heavier than tellurium, r²SCAN's split-off energies were typically 5% under the measured ones (in Carrier and Wei, arXiv:cond-mat/0403409), while its gaps are usually too narrow, and its spin splittings have had only one test against measurement (Sakano et al., arXiv:1205.3005)."}, "notes": ["The bands, and so the gap, were made self-consistent with spin–orbit coupling, with no atom moved.", "The crystal has an inversion, which with time reversal keeps every level twofold, so no band's spins are split.", "Coordinates of k are in the reciprocal axes of the conventional cell.", "The remaining notes are on the crystal's structure and ground state.", "In a crystal of molecules, the gap in r²SCAN+rVV10 was typically 35 to 45% narrower than by G₀W₀ in our tests."], "structure": {"cell": {"a": 8.562, "b": 8.43, "c": 8.78, "beta": 96.07}, "sites": [["C", "4e", 0.1447, 0.1943, 0.3077], ["C", "4e", 0.2778, 0.6171, 0.3859], ["H", "4e", 0.0555, 0.1878, 0.3869], ["H", "4e", 0.0907, 0.1681, 0.1927], ["H", "4e", 0.0938, 0.6073, 0.923], ["H", "4e", 0.1614, 0.6317, 0.7105], ["H", "4e", 0.1704, 0.6015, 0.4411], ["H", "4e", 0.1964, 0.1877, 0.8095], ["H", "4e", 0.2531, 0.594, 0.2635], ["H", "4e", 0.3206, 0.1012, 0.4588], ["H", "4e", 0.3543, 0.0884, 0.281], ["H", "4e", 0.358, 0.7031, 0.0226], ["H", "4e", 0.3669, 0.5339, 0.4345], ["H", "4e", 0.4085, 0.2066, 0.1023], ["H", "4e", 0.453, 0.0618, 0.6362], ["H", "4e", 0.4769, 0.7156, 0.6994], ["B", "4e", 0.2016, 0.6009, 0.8438], ["B", "4e", 0.4978, 0.6961, 0.8377], ["N", "4e", 0.2674, 0.0746, 0.3515], ["N", "4e", 0.3358, 0.7182, 0.9067]], "relaxed_in": "r²SCAN+rVV10", "starting_structure": "a measured one from the Crystallography Open Database"}, "values": {"r²SCAN_gap_without_the_coupling_eV": 6.51, "r²SCAN_gap_with_the_coupling_eV": 6.51, "valence_top_at": "near k = (0.17, 0, 0.33)", "conduction_bottom_at": "Γ", "valence_spin_splitting_meV": 0, "valence_spin_splitting_coefficient_α_eV_Å": 0, "conduction_spin_splitting_meV": 0, "conduction_spin_splitting_coefficient_α_eV_Å": 0}, "ground_state": {"method": "r²SCAN+rVV10", "program": "dft", "energy_above_hull_meV_per_atom": 149, "magnetic_order": "none"}, "notes_on_the_results": {"notes": ["Without the coupling, neither edge is a threefold level that lies clear of the other bands, so no split-off energy is given.", "The remaining notes are on the crystal's structure and ground state.", "Its volume ends 5% smaller than in the measured structure from which it began. The calculation leaves out thermal and zero-point expansion."]}, "run_times": {"this_property": ["r²SCAN single point, 2 runs (80 atoms): 8 s (3×3×3 k-mesh) and 13 s (72 k-points) on 16 vCPUs (AMD EPYC).", "r²SCAN single point with band energies, 2 runs (80 atoms, 3×3×3 k-mesh): 8 s (bands at 20 k-points) and 25 s (bands at 69 k-points) on 16 vCPUs.", "r²SCAN+SOC single point with band energies (80 atoms, 3×3×3 k-mesh, with a search for the band edges over many further k-points): 62 s on 16 vCPUs (Intel Xeon).", "Together these used 31 vCPU-minutes."]}}